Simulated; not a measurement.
{"formula": "Bi2TeSe2", "space_group": "R-3m", "property": "surface energy and band edges", "of": {"face": "(0 0 0 1)", "termination": "Se, with Bi at 1.50 Å beneath it as cut"}, "method": {"name": "r²SCAN+rVV10 on a slab, with HSE06 for the band edges that are marked so", "program": "dft", "known_error": "In our tests on ten faces, ionisation energies were on average 0.4 eV off in HSE06 and 0.8 in r²SCAN, and up to 1.1 and 1.7 too low (MgO), and seven faces' affinities 0.3 and 0.4 eV off on average, and up to 0.9 and 1.2; the surface energy is untested."}, "notes": ["Layers, chains or molecules can stay where the learned potential left them, with forces under the limit, so the outer atoms' moves are unsure.", "The cut breaks no bond between nearest neighbours.", "The slab is bare and stoichiometric. A learned potential (PET-OMat) chose its cut and starting positions, from which r²SCAN+rVV10 relaxed it, with its middle held. A reconstruction may have been missed.", "The remaining notes are on the crystal's structure and ground state.", "The ground state's two gaps alone don't show whether spin–orbit coupling has inverted the bands.", "Without spin–orbit coupling, the gap in r²SCAN+rVV10 of a compound of Pb, Bi or Po can be far wider than the real one, as it is in PbTe and Bi₂Te₃.", "With spin–orbit coupling a gap in r²SCAN+rVV10 is usually too narrow, unless the bands are inverted, so it needn't be nearer the real one than the gap without."], "caution": "Some of these results are doubtful; see the notes after them.", "values": {"surface_energy_J_per_m2": 0.15, "cleavage_energy_meV_per_A2": 19.3, "ionisation_energy_eV": 5.79, "electron_affinity_eV": 4.8, "ionisation_energy_hse06_eV": 5.95, "electron_affinity_hse06_eV": 4.76, "gap_at_face_eV": 0.99, "tensile_surface_stress_averaged_over_directions_N_per_m": 0.2, "outer_atoms_move_out_from_slab_middle_A": {"Se": -0.01}}, "structure": {"cell": {"a": 4.235, "c": 29.878}, "sites": [["Bi", "6c", 0, 0, 0.4043], ["Te", "3a", 0, 0, 0], ["Se", "6c", 0, 0, 0.2122]], "relaxed_in": "r²SCAN+rVV10", "starting_structure": "a calculated one from the Materials Project", "slab": {"atoms": 15, "thickness_A": 29.9, "surface_cell": {"a": 4.24, "b": 4.24, "gamma": 120.0}}}, "ground_state": {"method": "r²SCAN+rVV10", "program": "dft", "energy_above_hull_meV_per_atom": 41, "magnetic_order": "none"}, "notes_on_the_results": {"notes": ["The values leave out spin–orbit coupling, which takes the crystal's gap from 0.99 to 0.08 eV, and can move both band edges. If it inverts the bands, the real face may have states that cross the gap.", "The remaining notes are on the crystal's structure and ground state.", "Another structure of this formula, one from the Materials Project in space group R3m, lies 40 meV per atom below the crystal."]}, "run_times": {"this_property": ["The learned potential PET-OMat, first guess at the structure, which DFT may not use (5 atoms): 9 s on 4 vCPUs (AMD EPYC).", "The learned potential PET-OMat, screening and relaxations of candidate slabs, 2 runs (at most 128 atoms): 51 s (1 face) and 2.6 min (14 faces) on 16 vCPUs (AMD EPYC).", "r²SCAN+rVV10 relaxation in a fixed cell, 4 runs (cell with vacuum): from 20 s (10 atoms, 36 k-points, 4 steps) to 16 min (45 atoms, 12 k-points, 6 steps) on 16 vCPUs (AMD EPYC), summing to 23 min.", "r²SCAN+rVV10 single point, 5 runs: from 9 s (5 atoms, 196 k-points) to 26 s (15 atoms, 49 k-points, cell with vacuum) on 4 vCPUs (AMD EPYC), summing to 75 s.", "r²SCAN+rVV10 single point, 3 runs (cell with vacuum): from 52 s (30 atoms, 4 k-points) to 1.9 min (45 atoms, 14 k-points) on 16 vCPUs (AMD EPYC), summing to 3.9 min.", "r²SCAN+rVV10 single point with band energies, 2 runs (cell with vacuum): 18 s (15 atoms, 49 k-points, bands at 16 k-points) and 4.4 min (45 atoms, 14 k-points, bands at 26 k-points) on 16 vCPUs.", "r²SCAN+rVV10 single point with band energies, 2 runs (5 atoms, bands at 1 k-point): 5 s (121 k-points) and 6 s (100 k-points) on 4 vCPUs (AMD EPYC).", "HSE06 single point with band energies (5 atoms, 100 k-points, bands at 6 k-points): 72 s on 16 vCPUs (AMD EPYC).", "HSE06 single point, 2 runs (cell with vacuum): 26 s (10 atoms, 16 k-points) and 29 min (30 atoms, 4 k-points) on 16 vCPUs (AMD EPYC).", "Together these used 18 vCPU-hours.", "These runs were for 2 cuts of its faces together."]}}